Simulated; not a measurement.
{"property": "core-level binding energies and their shifts (XPS)", "surface": "amorphous InGaZnO₄ with 6.9 OH per nm²", "species": "SiH3(NiPr2) ((diisopropylamino)silane), adsorbed whole. No atom of it is within bonding distance of the surface. It accepts 1 hydrogen bond.", "structure_from": "r²SCAN+rVV10 in our DFT code relaxed it, after a search with a learned potential. It's the lowest structure found in which the adsorbate stays whole, and its reactions, which may lead lower, weren't searched for. In that functional it lies at -0.96 eV from the clean slab and the free adsorbate.", "series": ["Core levels after adsorption of the monoaminosilanes on amorphous InGaZnO₄ with 6.9 OH per nm², changing the amino group", "Core levels after adsorption of SiH3(NiPr2) on hydroxylated amorphous oxides, changing the oxide"], "slab": "The slab was cut from a glass that the learned potential PET-MAD-S 1.6 quenched from the melt, and that r²SCAN+rVV10 relaxed to zero stress. Its lower part is held, and carries three split water molecules. That potential placed the water, and annealed the slab, and r²SCAN+rVV10 then chose among several forms. Here its cell has 55 O, 12 Zn, 12 In, 12 Ga, 31 H, Si, 6 C and N in all, on 1.16 nm², which makes 0.86 of the added species per nm². This is one patch of 1.2 nm² of one glass, whose sites differ from each other and from other patches'. The clean face is metastable, as a rearranged form of a slab of 105 atoms lies about 0.4 eV lower in r²SCAN+rVV10.", "definition": "A binding energy is the energy that takes one electron out of that atom's core shell, with the other electrons relaxed and the nuclei held, as in the main line of an X-ray photoelectron spectrum (XPS). It counts from the clean face's vacuum level, with the substrate's own lines held where they are on the clean face, as spectra are aligned in practice. A measured spectrum counts from the sample's Fermi level, and so lies several eV lower, so it's the distances between the lines here, the substrate's included, that compare with one. A shift is this line less the other, so that a positive one is a higher binding energy. Its initial-state part is the change in the depth of the shell's Kohn–Sham level without a hole, and its final-state part is the rest, which is negative where the hole is better screened. Satellites, multiplets and vibrations are left out.", "method": "Plane-wave PAW DFT in VASP 6.6.1, in r²SCAN, HSE06 and PBEsol, all on that one structure, with a cutoff of 450 eV, real-space projectors, Gaussian smearing of 0.05 eV, the Γ point, and the Coulomb kernel cut off across the vacuum. The PAW files are O, Zn, In_d, Ga_d, H, Si_GW, C and N_GW. Each energy is the difference of two self-consistent total energies, with and without the hole (ΔSCF). The hole is spherical and has no spin, and the rest of the core is frozen. The runs have no spin. The electron leaves the slab. Our own classical correction turns the thin slab, with a hole in every cell, into a thick solid with one hole. It treats the hole as a charge in a layered dielectric (after Komsa and Pasquarello, Phys. Rev. Lett. 110, 095505, 2013), whose permittivity is the slab's own answer to a field in r²SCAN. With a hole the bands' fillings are held, with few or no empty bands, so VASP's warnings of too few bands and of their order are expected. The energy is minimised until a step gains under 3 meV, or for at most 16 steps (twice, if those still gain over 30), in PBEsol from the ground state's orbitals, and then in each other functional from the last one's. That aims at the state which grows out of the ground state, though where the hole pulls an empty level down, electrons can drift into it. Charges are Bader's, from critic2, and count the hole's own. They're only a rough guide to a shift, since a hole makes its atom's basin swell, and the border between two atoms of one element moves easily. So a species' gain of Bader electrons overstates what the hole draws from the slab, most of all where its atom is bonded to the surface. A bond here is a distance within about 0.4 Å of the sum of two covalent radii.", "scale": "The calculation gives only differences, so each functional is made to match one measured line of each element, which no shift depends on: Si 2p3/2 at 107.1 eV in SiH4 gas (our estimate from the 107.3 eV that Ozaki et al., 2016 give for Si 2p, which we take for the doublet's centre); N 1s at 405.52 eV in NH3 gas (as given by Jana and Herbert, 2023); C 1s at 290.84 eV in CH4 gas (as given by Wang and Chong, 2025); Ga 2p3/2 at 1116.4 eV from the Fermi level in gallium (as given by the X-Ray Data Booklet), with HSE06 made to match r²SCAN on GaMe3 gas instead; In 3d5/2 at 443.9 eV from the Fermi level in indium (as given by the X-Ray Data Booklet), with HSE06 made to match r²SCAN on InMe3 gas instead; O 1s at 539.9 eV in H2O gas (as given by Ozaki et al., 2016); Zn 2p3/2 at 1021.8 eV from the Fermi level in zinc (as given by the X-Ray Data Booklet), with HSE06 made to match r²SCAN on ZnMe2 gas instead. ", "known_errors": "Our lab check was on OH, water and small molecules on oxides, half of them on TiO₂. r²SCAN missed 14 measured shifts between two lines of one element in one sample by 0.30 eV on average, or 11% of their mean size (HSE06 by 0.31 eV and PBEsol by 0.29 eV), and by 1.1 at most, and had the right sign in 14 of the 14 of 0.2 eV or more. It missed 4 distances between lines of unlike elements by 0.34 eV on average, or 0.16% (HSE06 by 0.26 eV and PBEsol by 0.53 eV), and by 0.5 at most. That met our own marks. It had no case like this one, with such a species on this sort of substrate, so these values' errors may be larger. The scale of Ga, In and Zn is set in a metallic crystal, and carries over to other materials less well. On such scales r²SCAN's binding energies of gases were off from measurements by -0.1 to +0.1 eV for Sn, -1.2 to -0.3 eV for Ti, -1.1 to -0.3 eV for Cr, +0.3 to +0.4 eV for Fe and +0.2 to +0.9 eV for Co (at most 0.3%), and no other element was tested. A distance between such a line and another element's has that error too, and shifts between like compounds should be surer. On the molecules by which we chose the PAW files, r²SCAN's shifts differed on average from those of all-electron PySCF, whose whole core relaxes, by 0.18 eV for Si (7%; 6 molecules; 0.11 eV in the final-state part alone), 0.04 eV for N (1%; 8 molecules; 0.02 eV in the final-state part alone), 0.05 eV for C (1%; 10 molecules; 0.03 eV in the final-state part alone), 0.04 eV for Ga (2%; 4 molecules; 0.29 eV in the final-state part alone), 0.04 eV for In (2%; 3 molecules; 0.08 eV in the final-state part alone), 0.03 eV for O (2%; 8 molecules; 0.05 eV in the final-state part alone) and 0.14 eV for Zn (6%; 3 molecules; 0.29 eV in the final-state part alone). In tests on a few insulators and semiconductors, a line moved by 0.03 eV on average and 0.16 at most with the holes twice as far apart, at the same coverage (21 holes, in PBEsol); by 0.03 eV on average and 0.10 at most with a thicker slab (9 holes, in PBEsol); by 0.01 eV on average and 0.08 at most with a finer k-mesh (15 holes, in PBEsol); by 0.03 eV on average and 0.13 at most with a cutoff of 600 eV and exact projectors (9 holes, in r²SCAN). Between our thin slabs of one compound, the distance of the substrate's own lines from each other varies by up to about 0.4 eV (0.7 in SrTiO₃). No shift of a surface species from a free molecule was checked against measurements, and such a one also has the error of the face's vacuum level. The lines are for this coverage, and include the field of the species in the other cells. In three PBEsol tests outside metals, a quarter of the coverage moved a line by 0.14 to 0.37 eV, or 14 to 27% of the species' change to the vacuum level. A line also depends on its structure: bonds 0.02 Å shorter moved one molecule's Hf 4f by 0.22 eV.", "substrate": {"about": "Its own lines are of a hole on one atom near the clean slab's middle, which is only 5 Å under its outermost atoms, moved by their initial-state shifts to the mean of that element's atoms there.", "binding_energy_eV": {"In 3d5/2": {"r²SCAN": 448.97, "HSE06": 449.05, "PBEsol": 448.82}, "Ga 2p3/2": {"r²SCAN": 1121.72, "HSE06": 1121.84, "PBEsol": 1121.49}, "Zn 2p3/2": {"r²SCAN": 1025.85, "HSE06": 1025.97, "PBEsol": 1025.75}, "O 1s": {"r²SCAN": 534.55, "HSE06": 534.54, "PBEsol": 534.64}}, "standard_deviation_of_those_atoms'_levels_in_r²SCAN_eV": {"In": 0.35, "Ga": 0.36, "Zn": 0.21, "O": 0.43}, "electronic_permittivity_in_the_slab's_middle_in_r²SCAN": 4.0, "change_of_the_vacuum_level_from_the_clean_face's_in_r²SCAN_eV": -0.37}, "lines": [{"line": "Si 2p3/2", "atom": "Si1", "which_is": "Si in SiH3(NiPr2) (which has no bond to the surface), bonded to 3 H and N", "atoms_like_it_with_itself": 1, "bond_lengths_ang": {"H": [1.48, 1.48, 1.48], "N": [1.76]}, "height_over_the_clean_face's_outermost_heavy_atom_ang": 0.9, "binding_energy_eV": {"r²SCAN": 105.71, "HSE06": 105.77, "PBEsol": 105.59}, "shifts": [{"from": "free SiH3(NiPr2)'s Si bonded to 3 H and N", "eV": {"r²SCAN": -0.71, "HSE06": -0.67, "PBEsol": -0.79}, "initial-state_part_in_r²SCAN_eV": 0.31, "final-state_part_in_r²SCAN_eV": -1.02}], "in_r²SCAN": {"bader_charge_without_and_with_the_hole_e": [2.73, 2.05], "species'_gain_of_bader_electrons_with_the_hole": 0.09, "correction_for_the_hole's_images_already_included_eV": 3.09}}, {"line": "N 1s", "atom": "N2", "which_is": "N in SiH3(NiPr2) (which has no bond to the surface), bonded to 2 C and Si", "atoms_like_it_with_itself": 1, "bond_lengths_ang": {"C": [1.49, 1.49], "Si": [1.76]}, "hydrogen_bonds": ["accepted from O, 1.78 Å from the H"], "height_over_the_clean_face's_outermost_heavy_atom_ang": 1.2, "binding_energy_eV": {"r²SCAN": 403.34, "HSE06": 403.42, "PBEsol": 403.45}, "shifts": [{"from": "free SiH3(NiPr2)'s N bonded to 2 C and Si", "eV": {"r²SCAN": -0.29, "HSE06": -0.24, "PBEsol": -0.36}, "initial-state_part_in_r²SCAN_eV": 0.81, "final-state_part_in_r²SCAN_eV": -1.1}], "in_r²SCAN": {"bader_charge_without_and_with_the_hole_e": [-1.5, -1.32], "species'_gain_of_bader_electrons_with_the_hole": 0.12, "correction_for_the_hole's_images_already_included_eV": 3.13}}, {"line": "C 1s", "atom": "C3", "which_is": "C in SiH3(NiPr2) (which has no bond to the surface), bonded to H, N and 2 C", "atoms_like_it_with_itself": 2, "bond_lengths_ang": {"H": [1.09], "N": [1.49], "C": [1.53, 1.53]}, "height_over_the_clean_face's_outermost_heavy_atom_ang": 0.8, "binding_energy_eV": {"r²SCAN": 290.64, "HSE06": 290.73, "PBEsol": 290.61}, "shifts": [{"from": "free SiH3(NiPr2)'s C bonded to H, N and 2 C", "eV": {"r²SCAN": -0.72, "HSE06": -0.68, "PBEsol": -0.82}, "initial-state_part_in_r²SCAN_eV": 0.32, "final-state_part_in_r²SCAN_eV": -1.04}], "in_r²SCAN": {"bader_charge_without_and_with_the_hole_e": [0.4, -0.74], "species'_gain_of_bader_electrons_with_the_hole": 0.09, "range_of_the_like_atoms'_initial-state_shifts_from_this_one_eV": [0.0, 0.07], "correction_for_the_hole's_images_already_included_eV": 3.09}}, {"line": "C 1s", "atom": "C4", "which_is": "C in SiH3(NiPr2) (which has no bond to the surface), bonded to 3 H and C", "atoms_like_it_with_itself": 4, "bond_lengths_ang": {"H": [1.09, 1.09, 1.09], "C": [1.52]}, "height_over_the_clean_face's_outermost_heavy_atom_ang": 2.1, "binding_energy_eV": {"r²SCAN": 289.68, "HSE06": 289.73, "PBEsol": 289.61}, "shifts": [{"from": "free SiH3(NiPr2)'s C bonded to 3 H and C (the one at 290.21 eV in r²SCAN, 1.53 Å from its heavy neighbour)", "eV": {"r²SCAN": -0.53, "HSE06": -0.5, "PBEsol": -0.64}, "initial-state_part_in_r²SCAN_eV": 0.4, "final-state_part_in_r²SCAN_eV": -0.93}], "in_r²SCAN": {"bader_charge_without_and_with_the_hole_e": [0.01, -1.12], "species'_gain_of_bader_electrons_with_the_hole": 0.08, "range_of_the_like_atoms'_initial-state_shifts_from_this_one_eV": [-0.1, 0.13], "correction_for_the_hole's_images_already_included_eV": 3.23}}], "agreement_of_the_functionals": {"shifts_whose_sign_they_agree_on": 4, "shifts_whose_sign_they_disagree_on": 0, "their_mean_span": "0.13 eV, or 24% of the shifts' mean size"}, "structure": {"about": "In Å, with z along the outward normal. The atoms with lines are numbered, and the rest of the species and the slab's nearest atoms follow.", "cell_ang": [[10.829, 0.0, 0.0], [0.318, 10.751, 0.0], [0.0, 0.0, 27.0]], "atoms": ["Si1 0.00 0.00 0.00", "N2 0.43 -1.68 0.29", "C3 1.81 -2.12 -0.04", "C4 -1.52 -2.91 1.21", "H 0.67 1.00 0.87", "H -1.46 0.09 0.26", "H 0.26 0.29 -1.43", "C 1.87 -3.61 -0.39", "C 2.84 -1.79 1.04", "C -0.14 -2.33 1.51", "C -0.18 -1.41 2.73", "H 1.72 -4.24 0.50", "H 1.12 -3.88 -1.14", "H 2.85 -3.85 -0.81", "H 2.08 -1.56 -0.94", "H 2.65 -2.36 1.95", "H 2.84 -0.72 1.26", "H 3.84 -2.06 0.69", "H 0.52 -3.17 1.75", "H -0.89 -0.60 2.59", "H 0.80 -0.98 2.93", "H -0.49 -1.98 3.61", "H -1.48 -3.66 0.42", "H -1.93 -3.39 2.10", "H -2.20 -2.12 0.91", "H -0.37 -2.17 -1.22", "H 2.39 1.70 -0.66", "H -4.02 -1.22 -0.41", "H 1.72 4.44 -0.82", "O 2.84 0.84 -0.70", "O -0.74 -2.38 -2.13", "O -2.94 -4.82 -1.40", "O -3.49 -1.24 -1.21", "O 2.23 -2.52 -3.40", "H -3.73 -5.07 -0.89", "O 3.06 -5.42 -3.35", "H 4.60 -6.29 -0.39", "Zn 4.87 -5.16 -2.69", "Ga 0.35 -2.24 -3.63", "In -2.83 -2.91 -2.30", "Ga 4.04 -2.11 -3.41", "H -0.98 3.29 -1.83", "O 1.79 3.59 -1.27", "O 5.36 -3.36 -2.97", "O 5.27 -6.19 -1.07", "O 4.74 -0.55 -2.81", "Ga 4.16 0.96 -1.90", "O -0.11 -0.88 -4.74", "H -2.48 1.79 -3.12"]}, "run_times": ["the ground state of a slab in VASP, in PBEsol and then r²SCAN and then HSE06, with its answer to a field (130 atoms): 2,101 s on 16 vCPUs (Intel Xeon).", "a core hole of a slab in VASP, in PBEsol and then r²SCAN and then HSE06, 4 runs (130 atoms): 1,190 to 1,414 s each on 16 vCPUs (Intel Xeon)."]}